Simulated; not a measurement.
{"formula": "PtAlTaO6", "space_group": "P4_2nm", "property": "infrared spectrum", "method": {"name": "r²SCAN, from the harmonic vibrations at Γ and the Born charges", "program": "dft", "known_error": "In our tests of r²SCAN on 200 measured infrared and Raman lines of 41 crystals, half of the frequencies were within 1.6% and nine in ten within 7%, soft ones worst, but no intensity was compared with a measurement."}, "notes": ["By symmetry, the optical modes are 3B1 + 9B2, seen in Raman spectra alone; 8A1 + 14E, seen in both Raman and infrared spectra; and 3A2, seen in neither.", "Only a few kinds of bond are examined in naming a mode's motion, so it may also stretch others.", "The lines are at their harmonic, transverse frequencies. Stability away from Γ wasn't calculated. Intensities are areas, averaged over directions and for a mole of the formula as it's written. A relative one has the largest as 100, and is null where symmetry forbids the line. Brackets give the direction of the field that is absorbed. Only the main shares of the kinetic energy are given.", "The values leave out spin–orbit coupling.", "The remaining notes are on the crystal's structure and ground state.", "In our tests on compounds of Rh, Ir, Pd, Pt or Au with oxygen or a halogen, the gap in r²SCAN was typically 30 to 50% narrower than HSE06's, which may itself be too wide."], "caution": "Some of these results are doubtful; see the notes after them.", "structure": {"cell": {"a": 4.58, "c": 9.005}, "sites": [["Pt", "2a", 0, 0, 0], ["Al", "2a", 0, 0, 0.334], ["Ta", "2a", 0, 0, 0.6698], ["O", "4c", 0.1902, 0.1902, 0.4968], ["O", "4c", 0.1906, 0.1906, 0.1745], ["O", "4c", 0.2064, 0.2064, 0.8287]], "relaxed_in": "r²SCAN", "starting_structure": "a calculated one from the Alexandria database"}, "values": {"infrared_active_lines": 22, "strongest_line_cm-1": 562, "its_intensity_km_per_mol": 2754, "total_intensity_km_per_mol": 9845, "highest_polar_longitudinal_frequency_cm-1": 830, "lines": [{"frequency_cm-1": 93, "symmetry": "E (⊥ c)", "relative_intensity": 0, "raman_active": true, "kinetic_energy": "Ta 81%"}, {"frequency_cm-1": 148, "symmetry": "B1", "relative_intensity": null, "raman_active": true, "kinetic_energy": "O 100%"}, {"frequency_cm-1": 156, "symmetry": "E (⊥ c)", "relative_intensity": 1, "raman_active": true, "kinetic_energy": "Pt 70%"}, {"frequency_cm-1": 166, "symmetry": "B2", "relative_intensity": null, "raman_active": true, "kinetic_energy": "Ta 63%, Pt 28%"}, {"frequency_cm-1": 181, "symmetry": "B2", "relative_intensity": null, "raman_active": true, "kinetic_energy": "Pt 61%, Ta 28%"}, {"frequency_cm-1": 182, "symmetry": "E (⊥ c)", "relative_intensity": 15, "raman_active": true, "kinetic_energy": "Ta 55%, Pt 35%"}, {"frequency_cm-1": 209, "symmetry": "A1 (∥ c)", "relative_intensity": 11, "raman_active": true, "kinetic_energy": "Ta 57%, Pt 36%"}, {"frequency_cm-1": 237, "symmetry": "A2", "relative_intensity": null, "raman_active": false, "kinetic_energy": "O 100%"}, {"frequency_cm-1": 275, "symmetry": "E (⊥ c)", "relative_intensity": 2, "raman_active": true, "kinetic_energy": "O 91%"}, {"frequency_cm-1": 293, "symmetry": "A2", "relative_intensity": null, "raman_active": false, "kinetic_energy": "O 100%"}, {"frequency_cm-1": 314, "symmetry": "E (⊥ c)", "relative_intensity": 11, "raman_active": true, "kinetic_energy": "O 60%, Pt 19%, Al 19%"}, {"frequency_cm-1": 334, "symmetry": "E (⊥ c)", "relative_intensity": 0, "raman_active": true, "kinetic_energy": "O 95%"}, {"frequency_cm-1": 356, "symmetry": "B1", "relative_intensity": null, "raman_active": true, "kinetic_energy": "O 100%"}, {"frequency_cm-1": 363, "symmetry": "E (⊥ c)", "relative_intensity": 0, "raman_active": true, "kinetic_energy": "Al 70%, O 19%"}, {"frequency_cm-1": 391, "symmetry": "E (⊥ c)", "relative_intensity": 37, "raman_active": true, "kinetic_energy": "Al 71%, O 27%"}, {"frequency_cm-1": 395, "symmetry": "B1", "relative_intensity": null, "raman_active": true, "kinetic_energy": "O 100%"}, {"frequency_cm-1": 400, "symmetry": "B2", "relative_intensity": null, "raman_active": true, "kinetic_energy": "Al 64%, O 33%"}, {"frequency_cm-1": 410, "symmetry": "A1 (∥ c)", "relative_intensity": 13, "raman_active": true, "kinetic_energy": "Al 42%, O 35%, Pt 18%"}, {"frequency_cm-1": 413, "symmetry": "A2", "relative_intensity": null, "raman_active": false, "kinetic_energy": "O 100%"}, {"frequency_cm-1": 461, "symmetry": "E (⊥ c)", "relative_intensity": 6, "raman_active": true, "kinetic_energy": "O 94%", "motion": "stretches Al–O"}, {"frequency_cm-1": 493, "symmetry": "B2", "relative_intensity": null, "raman_active": true, "kinetic_energy": "O 97%", "motion": "stretches Al–O"}, {"frequency_cm-1": 497, "symmetry": "A1 (∥ c)", "relative_intensity": 92, "raman_active": true, "kinetic_energy": "O 50%, Al 47%", "motion": "stretches Al–O"}, {"frequency_cm-1": 515, "symmetry": "E (⊥ c)", "relative_intensity": 1, "raman_active": true, "kinetic_energy": "O 95%", "motion": "stretches Ta–O"}, {"frequency_cm-1": 537, "symmetry": "E (⊥ c)", "relative_intensity": 6, "raman_active": true, "kinetic_energy": "O 91%", "motion": "stretches Al–O"}, {"frequency_cm-1": 540, "symmetry": "A1 (∥ c)", "relative_intensity": 3, "raman_active": true, "kinetic_energy": "O 95%"}, {"frequency_cm-1": 562, "symmetry": "E (⊥ c)", "relative_intensity": 100, "raman_active": true, "kinetic_energy": "O 90%"}, {"frequency_cm-1": 590, "symmetry": "B2", "relative_intensity": null, "raman_active": true, "kinetic_energy": "O 86%", "motion": "stretches Al–O"}, {"frequency_cm-1": 607, "symmetry": "A1 (∥ c)", "relative_intensity": 0, "raman_active": true, "kinetic_energy": "O 96%"}, {"frequency_cm-1": 648, "symmetry": "E (⊥ c)", "relative_intensity": 22, "raman_active": true, "kinetic_energy": "O 97%"}, {"frequency_cm-1": 681, "symmetry": "B2", "relative_intensity": null, "raman_active": true, "kinetic_energy": "O 84%"}, {"frequency_cm-1": 687, "symmetry": "A1 (∥ c)", "relative_intensity": 8, "raman_active": true, "kinetic_energy": "O 99%", "motion": "stretches Ta–O and Al–O"}, {"frequency_cm-1": 693, "symmetry": "E (⊥ c)", "relative_intensity": 27, "raman_active": true, "kinetic_energy": "O 96%", "motion": "stretches Ta–O and Al–O"}, {"frequency_cm-1": 733, "symmetry": "B2", "relative_intensity": null, "raman_active": true, "kinetic_energy": "O 95%", "motion": "stretches Ta–O"}, {"frequency_cm-1": 766, "symmetry": "A1 (∥ c)", "relative_intensity": 0, "raman_active": true, "kinetic_energy": "O 99%", "motion": "stretches Ta–O"}, {"frequency_cm-1": 770, "symmetry": "B2", "relative_intensity": null, "raman_active": true, "kinetic_energy": "O 90%", "motion": "stretches Ta–O"}, {"frequency_cm-1": 828, "symmetry": "A1 (∥ c)", "relative_intensity": 0, "raman_active": true, "kinetic_energy": "O 99%", "motion": "stretches Ta–O"}, {"frequency_cm-1": 839, "symmetry": "B2", "relative_intensity": null, "raman_active": true, "kinetic_energy": "O 98%", "motion": "stretches Ta–O"}]}, "ground_state": {"method": "r²SCAN", "program": "dft", "energy_above_hull_meV_per_atom": 28, "magnetic_order": "none"}, "notes_on_the_results": {"notes": ["The second strongest line, at 497 cm⁻¹, is 92% as strong as the strongest, so a small error could make them change places.", "The Born charges, as means over directions and each element's atoms, are 3.28 for Pt, 3.59 for Al, 7.12 for Ta and −2.33 for O. A line's dipole needn't follow from the mean Born charges, since their principal values run from 2.23 to 3.91 for Pt, from 2.84 to 4.16 for Al and from −4.23 to −1.00 for O."]}, "run_times": {"this_property": ["r²SCAN DFPT Γ-point phonons, permittivity and Born charges with their ground state (18 atoms, 72 k-points, further k-points of its own for the field's response): 41 s on 16 vCPUs (AMD EPYC)."]}}